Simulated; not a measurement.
{"formula": "SrLa2SbN", "space_group": "P4/mmm", "property": "Bader charges", "method": {"name": "r²SCAN+rVV10, with Bader's analysis of the density", "program": "our DFT code", "known_error": "In our tests on over 100 crystals, our DFT code's and VASP's mean charges of an element differed by 0.01 e in the median, and by about 0.3 e at most, in perchlorates, where our DFT code's match a calculation with all the electrons."}, "notes": ["A Bader charge is not an oxidation state: in a salt it's usually smaller, and in an alloy it also counts how the atoms share the space.", "Our own script averages the atoms' charges, and gives any maximum of the density on a bond between two like atoms of a non-metal or metalloid to those atoms.", "Electrons between the atoms, as in an electride, count as an atom's unless the density has a maximum there.", "The values leave out spin–orbit coupling."], "structure": {"cell": {"a": 5.035, "c": 5.186}, "sites": [["Sr", "1a", 0, 0, 0], ["La", "2e", 0, 0.5, 0.5], ["Sb", "1c", 0.5, 0.5, 0], ["N", "1b", 0, 0, 0.5]], "relaxed_in": "r²SCAN+rVV10", "starting_structure": "a calculated one from the Alexandria database"}, "values": {"mean_charges_e": {"Sr": 1.27, "La": 1.3, "Sb": -1.99, "N": -1.88}, "mean_basin_volumes_Å3": {"Sr": 19.2, "La": 24.7, "Sb": 46.9, "N": 15.8}}, "ground_state": {"method": "r²SCAN+rVV10", "program": "our DFT code", "energy_above_hull_meV_per_atom": 104, "magnetic_order": "none"}, "run_times": {"this_property": ["Our DFT code, r²SCAN+rVV10 single point with Bader charges (5 atoms, 686 k-points): 14 s on 4 vCPUs (AMD EPYC)."]}}